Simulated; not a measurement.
{"formula": "CaMnSnO4", "space_group": "Imma", "property": "magnetic ground state among collinear orders", "method": {"name": "r²SCAN+U (U = 1.7 eV on Mn)", "program": "dft", "known_error": "On oxides and halides with a U in our tests, it told rightly whether a magnet has a net moment or is an antiferromagnet in 158 of 184, missed measured ordered moments by 0.3 μB on average, and gave an order to 10 of 11 that really have none. Its competing phases and elements may have used one too. Put on one zero, their energies agreed within 0.13 meV per atom in nine of ten, but about one magnetic run in fifty ended in another state."}, "notes": ["The moments are spins alone, and a site's is that within a sphere whose radius is about 0.4 of its atom's shortest bond.", "The values with spin–orbit coupling rest on a further run, with no atom moved and the spins started along c. All the others leave it out.", "In our tests on oxides of divalent Mn or Ni, the gap in r²SCAN with a U was mostly too narrow, by up to 1.8 eV."], "caution": "Some of these results are doubtful; see the notes after them.", "structure": {"cell": {"a": 6.379, "b": 6.423, "c": 9.354}, "sites": [["Ca", "4e", 0, 0.25, 0.613], ["Mn", "4a", 0, 0, 0], ["Sn", "4c", 0.25, 0.25, 0.25], ["O", "8h", 0, 0.0333, 0.2446], ["O", "8i", 0.2288, 0.25, 0.0323]], "relaxed_in": "r²SCAN+U (U = 1.7 eV on Mn)", "starting_structure": "a calculated one from the Alexandria database"}, "values": {"magnetic_order": "antiferromagnetic", "kind_of_order_is_decided_in_this_method": true, "net_moment_μB_per_formula_unit": 0.0, "site_moments_μB": {"Mn": [4.26, -4.26]}, "with_spin_orbit": {"sizes_of_spin_moments_μB": {"Mn": 4.26}}, "without_it_on_the_same_k_points": {"sizes_of_spin_moments_μB": {"Mn": 4.26}}, "list_of_orders": [{"order": "the ground state's order (spins opposed in all of the Mn–Mn pairs at 3.22 Å, none at 5.65 Å and none at 6.38 Å)", "energy_meV_per_magnetic_atom": -3.1}, {"order": "spins opposed in none of the Mn–Mn pairs at 3.22 Å, all at 5.65 Å and none at 6.38 Å", "energy_meV_per_magnetic_atom": -2.7}, {"order": "spins opposed in half of the Mn–Mn pairs at 3.22 Å, half at 5.65 Å and all at 6.38 Å", "energy_meV_per_magnetic_atom": -2.4}, {"order": "spins opposed in half of the Mn–Mn pairs at 3.22 Å, half at 5.65 Å and none at 6.38 Å", "energy_meV_per_magnetic_atom": -2.3}, {"order": "parallel spins", "energy_meV_per_magnetic_atom": 0}]}, "ground_state": {"method": "r²SCAN+U", "program": "dft", "energy_above_hull_meV_per_atom": 52}, "notes_on_the_results": {"notes": ["By their coarse meshes of k-points, the list's energies can be several meV off.", "Spins are opposed in all of the Mn–Mn pairs at 3.21 Å. The spins form alternating (010) layers, 3.2 Å apart.", "This is the lowest state found from eight collinear starts. The list's distances and energies, per Mn, are from rougher runs with fewer k-points, on the structure relaxed from parallel spins. With the two compared states relaxed and with the full k-points, this state lies 3.5 meV per Mn below parallel spins. The list leaves out further states, from −2.1 up."]}}